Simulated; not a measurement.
{"formula": "MgFeSiO4", "space_group": "Pnma", "property": "lattice thermal conductivity", "of": {"temperature_K": 300}, "method": {"name": "the phonons' Boltzmann equation with three-phonon, four-phonon and isotope scattering but none by spins, and wave-like tunnelling between branches, on forces from r²SCAN+U", "program": "The DFT code, phono3py 4.13 and FourPhonon 1.3, with our own scripts for the force constants", "known_error": "In our test of r²SCAN near 300 K on 44 crystals that are bonded in three dimensions, it lay typically 13% above single crystals' measured values and 50% above polycrystals', and one in ten was off by a factor of 2. None of those was a metal or a magnet, or held hydrogen."}, "notes": ["The crystal is taken as perfectly ordered, and any mixing of its elements on one kind of site, as in a solid solution, would usually lower the conductivity, and greatly if their masses differ widely.", "The conductivity is a mean over directions, for the perfect lattice as it is at 0 K, whether or not that survives to this temperature.", "The force constants were fitted to the forces in 50 randomly displaced supercells, with Born charges found by perturbation theory with PBEsol+U, on the crystal as relaxed in that, with a U of 3.5 eV on Fe.", "The forces are those of the antiferromagnetic state that was calculated, at 0 K. Heat that the spins carry is left out, and so is their scattering of phonons. That scattering would lower the lattice's part, above all where the spins are disordered. In our test at 300 K, MnF₂, MnO and MnTe, and NiO and Fe₂O₃ with a U, came out at 0.7 to 1.4 times their measured conductivities, but Cr₂O₃ at 3.4 times.", "The strongest bonds set the cubic forces' share, which says little of a loosely held atom.", "The carriers' medians are weighted by the heat that each mode carries, and that of the free path needn't be the product of the other two. These medians follow whichever modes still carry the heat, so more scattering can raise them.", "The carriers' speed along a direction is only its part that way, and the figures that name no direction are of the mean.", "Branches are counted from the lowest at each wavevector.", "The phonons' mesh has 189 wavevectors, and a listed mode's share of the heat is that of all its equivalent wavevectors together. The modes nearest Γ also stand for the longer waves that the mesh misses, so their shares, and those of the lowest frequencies, depend on the mesh.", "Tunnelling between branches is in the conductivity, and is left out of the shares of the heat and of the medians.", "An element's sites are numbered in the order in which the structure lists them.", "The heat capacity and the diffusivity too are the vibrations' alone.", "Wavevectors q are in the reciprocal axes of the conventional cell.", "The remaining notes are on the crystal's structure and ground state.", "In our tests on oxides, the gap in r²SCAN with a U missed measured ones by 0.5 eV on average, and was about as often too wide as too narrow.", "r²SCAN+U can choose the wrong magnetic order, or give one to a crystal that really has none."], "values": {"conductivity_W_per_m_K": 7.0, "conductivity_by_axis_W_per_m_K": {"a": 4.0, "b": 8.6, "c": 8.3}, "isotopically_pure_conductivity_W_per_m_K": 7.1, "conductivity_in_100_nm_grains_W_per_m_K": 5.2, "conductivity_by_axis_within_one_100_nm_grain_W_per_m_K": {"a": 3.0, "b": 6.6, "c": 6.1}, "frequency_below_which_heat_is_carried_in_100_nm_grains_cm-1": {"50%": 107, "90%": 272}, "percent_of_heat_by_the_lowest_three_branches_in_100_nm_grains": 54, "lattice_thermal_diffusivity_mm2_per_s": 2.6, "isochoric_heat_capacity_MJ_per_m3_K": 2.69, "heat_carriers": {"median_free_path_nm": 21, "median_speed_km_per_s": 4.0, "median_lifetime_ps": 5.4, "percent_of_heat_capacity_that_carries_half_the_heat": 1.2}, "heat_carriers_along_the_best_direction": {"median_speed_km_per_s": 3.0, "median_lifetime_ps": 4.8, "percent_of_heat_capacity_that_carries_half_the_heat": 0.98}, "heat_carriers_along_the_worst_direction": {"median_speed_km_per_s": 2.6, "median_lifetime_ps": 7.2, "percent_of_heat_capacity_that_carries_half_the_heat": 0.32}, "frequency_below_which_heat_is_carried_cm-1": {"50%": 88, "90%": 222}, "percent_of_heat_by_frequency_cm-1": {"0 to 100": 55, "100 to 150": 25, "150 to 200": 8, "200 to 250": 4, "250 to 300": 3, "300 to 350": 2, "over 350": 4}, "percent_of_heat_by_branch": {"1": 19, "2": 28, "3": 16, "4": 9, "5": 6, "6": 1, "7 to 84": 21}, "modes_that_carry_the_most_heat": [{"branch": 2, "at": "q = (0, 1/7, 1/9)", "equivalent_wavevectors": 4, "frequency_cm-1": 54, "speed_km_per_s": 4.7, "lifetime_ps": 35, "percent_of_heat": 5.0}, {"branch": 3, "at": "q = (0, 0, 1/9)", "equivalent_wavevectors": 2, "frequency_cm-1": 67, "speed_km_per_s": 8.3, "lifetime_ps": 17, "percent_of_heat": 4.1}, {"branch": 3, "at": "q = (0, 1/7, 0)", "equivalent_wavevectors": 2, "frequency_cm-1": 64, "speed_km_per_s": 7.9, "lifetime_ps": 17, "percent_of_heat": 3.8}, {"branch": 2, "at": "q = (1/3, 0, 1/9)", "equivalent_wavevectors": 4, "frequency_cm-1": 56, "speed_km_per_s": 4.1, "lifetime_ps": 27, "percent_of_heat": 3.6}, {"branch": 3, "at": "q = (0, 1/7, 1/9)", "equivalent_wavevectors": 4, "frequency_cm-1": 88, "speed_km_per_s": 7.5, "lifetime_ps": 7.2, "percent_of_heat": 2.6}, {"branch": 1, "at": "q = (1/3, 1/7, 1/9)", "equivalent_wavevectors": 8, "frequency_cm-1": 61, "speed_km_per_s": 3.8, "lifetime_ps": 12, "percent_of_heat": 2.5}, {"branch": 2, "at": "q = (1/3, 1/7, 1/9)", "equivalent_wavevectors": 8, "frequency_cm-1": 66, "speed_km_per_s": 4.4, "lifetime_ps": 9.1, "percent_of_heat": 2.4}, {"branch": 4, "at": "q = (1/3, 0, 0)", "equivalent_wavevectors": 2, "frequency_cm-1": 73, "speed_km_per_s": 6.2, "lifetime_ps": 11, "percent_of_heat": 2.3}], "heat_capacity_weighted_anharmonic_linewidth_percent_of_frequency": 1.7, "cubic_forces_at_classical_thermal_displacements_percent_of_harmonic": 14, "four_phonon_percent_of_heat_carrying_phonons_scattering": 8, "tunnelling_percent_of_conductivity": 7}, "structure": {"cell": {"a": 10.376, "b": 6.074, "c": 4.76}, "sites": [["Mg", "4a", 0, 0, 0], ["Fe", "4c", 0.2212, 0.25, 0.4816], ["Si", "4c", 0.4071, 0.25, 0.9251], ["O", "4c", 0.0501, 0.25, 0.7288], ["O", "4c", 0.4138, 0.25, 0.2637], ["O", "8d", 0.1613, 0.5345, 0.2798]], "relaxed_in": "r²SCAN+U (U = 2.5 eV on Fe)", "starting_structure": "a calculated one from the Materials Project"}, "ground_state": {"method": "r²SCAN+U", "program": "dft", "energy_above_hull_meV_per_atom": 0, "magnetic_order": "antiferromagnetic"}, "notes_on_the_results": {"notes": ["The conductivity would be 9% higher without four-phonon scattering, and unchanged in the relaxation-time approximation.", "Our own correction for the longest sound waves, which phono3py's mesh samples poorly, gives 13% of the conductivity.", "The grains' walls are taken to scatter every phonon. The conductivity in grains includes 0.52 W/(m K) of tunnelling, which was calculated again with the walls' scattering added to the modes' widths. The values by axis within one grain include tunnelling.", "Tunnelling isn't calculated again for the mean values without four-phonon scattering and with one isotope of each element, but is held at 0.52 W/(m K).", "By the fitted force constants, the lowest optical mode at Γ is 60 cm⁻¹, moving the atoms mostly along b, with 46% of its kinetic energy on O (29% on O3 and 10% on O1), 20% on Si, 18% on Mg and 16% on Fe; and the lowest mode of the waves that double the cell, at q = (1/2, 0, 0), is 41 cm⁻¹, moving the atoms mostly along b, with 41% of its kinetic energy on O (23% on O3), 26% on Fe, 18% on Si and 15% on Mg. A mode can be low because its atoms are heavy, so these shares needn't show which atom is held most loosely.", "A separate calculation of its harmonic spectrum, by frozen waves, found no imaginary mode at its own wavevectors."]}, "run_times": {"this_property": ["Drawing of randomly displaced supercells: 2 s on 4 vCPUs (AMD EPYC).", "r²SCAN+U single point, 54 runs (spin-polarised): from 30 s (112 atoms, 2 k-points) to 2.5 min (140 atoms, 6 k-points) on 16 vCPUs, summing to 59 min.", "PBEsol+U single point, 3 runs (28 atoms, spin-polarised): from 36 s (36 k-points) to 6.1 min (120 k-points) on 4 vCPUs, summing to 7.7 min.", "PBEsol+U search for the lowest filling of the orbitals (28 atoms, 8 k-points, spin-polarised, light settings): 33 s on 4 vCPUs (Intel Xeon 6975P-C).", "PBEsol+U relaxation (28 atoms, 36 k-points, spin-polarised, 5 steps): 48 s on 4 vCPUs (Intel Xeon 6975P-C).", "PBEsol+U single point with band energies (28 atoms, 120 k-points, bands at 72 k-points, spin-polarised): 5 s on one H100 GPU.", "PBEsol+U single point with band energies (28 atoms, 120 k-points, bands at 15 k-points, spin-polarised): 1.9 min on 4 vCPUs (Intel Xeon Platinum 8488C).", "PBEsol+U DFPT permittivity and Born charges with their ground state (28 atoms, 48 k-points, 192-point k-mesh for the field's response in a reduced basis, spin-polarised): 4.3 min on 16 vCPUs (AMD EPYC).", "phono3py and FourPhonon, phonon Boltzmann transport with three-phonon scattering and randomly sampled four-phonon processes, after a fit of force constants to given forces (28 atoms, 189 three-phonon q-points): 4.9 min on 16 vCPUs (AMD EPYC).", "Together these used 19 vCPU-hours and 5 s of an H100."]}}